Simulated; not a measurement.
{"formula": "Ag7AlF12", "space_group": "P-1", "property": "effective masses", "method": {"name": "r²SCAN without spin–orbit coupling or phonons, as the bare bands' conductivity masses, averaged over each edge's carriers at 300 K", "program": "The DFT code and BoltzTraP2 26.3.1"}, "notes": ["A carrier's mass is the harmonic mean over directions.", "The distance to the next band is the least at one k-point, among the states within 0.1 eV of the edge.", "The moments are held in their order, which a real crystal may have lost at 300 K. Another order, even of nearly the same energy, can halve or double a heavy mass.", "Values are capped at 50 mₑ. A heavier mass is only rough, and the interpolation's noise can make it far too light.", "The remaining notes are on the crystal's structure and ground state.", "r²SCAN can choose the wrong magnetic order, or give one to a crystal that really has none."], "caution": "Some of these results are doubtful; see the notes after them.", "values": {"electron_mass_mₑ": 3.9, "electron_masses_by_direction_mₑ": {"at 2° from a": 1.7, "at 6° from the normal to the ac plane": 5.8, "at 13° from c": "over 50"}, "electron_density_of_states_mass_mₑ": 6.5, "effective_density_of_conduction_states_at_300_K_per_cm3": 4.1e+20, "distance_to_the_next_conduction_band_of_its_spin_eV": 0.08, "hole_mass_mₑ": 20, "hole_masses_by_direction_mₑ": {"at 21° from [110]": 16, "at 12° from [1−1−1]": 19, "at 8° from [1−11]": 30}, "hole_density_of_states_mass_mₑ": 9.8, "effective_density_of_valence_states_at_300_K_per_cm3": 7.7e+20, "distance_to_the_next_valence_band_of_its_spin_eV": 0.0}, "structure": {"cell": {"a": 5.931, "b": 6.914, "c": 8.075, "alpha": 105.81, "beta": 100.43, "gamma": 114.91}, "sites": [["Ag", "1a", 0, 0, 0], ["Ag", "2i", 0.2128, 0.4939, 0.8612], ["Ag", "2i", 0.2727, 0.4972, 0.3953], ["Ag", "2i", 0.4909, 0.9732, 0.7507], ["Al", "1b", 0, 0, 0.5], ["F", "2i", 0.028, 0.7476, 0.5017], ["F", "2i", 0.1639, 0.1422, 0.7472], ["F", "2i", 0.196, 0.6566, 0.1779], ["F", "2i", 0.1985, 0.8097, 0.8923], ["F", "2i", 0.3179, 0.1313, 0.4716], ["F", "2i", 0.4012, 0.3308, 0.1473]], "relaxed_in": "r²SCAN", "starting_structure": "a calculated one from the Alexandria database"}, "ground_state": {"method": "r²SCAN", "program": "dft", "energy_above_hull_meV_per_atom": 18, "magnetic_order": "antiferromagnetic"}, "notes_on_the_results": {"notes": ["Electrons: 1.72 mₑ at 2° from a, 5.78 at 6° from the normal to the ac plane and 53 at 13° from c, with a harmonic mean of 3.88. Their density-of-states mass, with all bands and valleys, is 6.49 mₑ. At the edge's own wavevector, the next band of its spin lies 0.29 eV higher. Among the states within 0.1 eV of the edge, that vertical distance falls to about 0.08 eV.", "HSE06 puts a band edge in another valley, so the masses may differ from these.", "The gap of these bands, 0.35 eV, is well under HSE06's, 1.19, so their edges may be other states than the real ones, or have other shapes.", "The magnetic cell is twice as large as the crystal's primitive cell. That folds the bands, so the next band can be the same one, brought from another wavevector.", "The remaining notes are on the crystal's structure and ground state.", "The crystal's relaxation began in space group R-3 with 20 atoms in the primitive cell, and didn't keep that symmetry.", "Without a U, the gap in r²SCAN of a compound with moments on an open d shell can be several times too narrow."], "on_the_method": {"known_error": "We have no test on magnets or on bands as narrow as its electrons' and holes', whose masses depend strongly on the functional, and whose real carriers often hop as small polarons."}}, "run_times": {"this_property": ["r²SCAN single point with band energies, 10 runs (40 atoms, 160 k-points, spin-polarised): from 67 s (bands at 1 k-point) to 3.9 min (bands at 160 k-points) on 16 vCPUs (AMD EPYC), summing to 25 min.", "BoltzTraP2, band interpolation and Boltzmann transport (40 atoms, 24 bands, 586 irreducible k-points): 9 s on 4 vCPUs (AMD EPYC).", "Together these used 6.7 vCPU-hours."]}}